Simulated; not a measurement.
{"material": "amorphous SiO₂/largely crystalline HfO₂ with an oxide layer of 75% Lu and 25% Ti", "family": "dipole layers between amorphous silica and largely crystalline hafnia", "design": {"dopant": "Lu", "codopant": "Ti", "share": 25}, "added_cations_1e14_per_cm2": {"Lu": 5.44, "Ti": 1.81}, "method": "Learned potentials made this structure. NEP89 quenched the two films, and PET-MAD relaxed them, and then, with every mass set to 25 u, melted the middle of the stack at 5000 K, held it at 3200 K for 4.5 ps, cooled it to 1400 K in 9 ps and then to 100 K, and relaxed it. r²SCAN at 500 eV (PAW, Γ point, dipole correction) then relaxed it for up to 12 steps, towards 0.12 eV/Å. Atoms tagged 0 stayed where the potentials put them, and those tagged 2 moved as one body. The undoped stacks' and crystalline oxides' values were calculated beforehand in the DFT code, with the same PAW files. A threshold shift is the vacuum step of a blank, which is the same stack with a layer of HfO₂, less this stack's.", "check_against_measurements": "This method missed its check: for six elements, differences between mean shifts were 0.32 V off, where 0.25 was allowed and predicting no change gives 0.44. That supports a large change's direction, and not its size. The other quantities are unchecked. No measured shift was compared for Lu. Measured with Ti alone, in other stacks: about +0.25 V for 1 nm of its oxide (Maeng et al., Applied Physics Letters 96, 082905, 2010).", "limits": "There is no silicon channel, gate metal or fixed charge, and the layer was put at the interface by hand. The potentials have no explicit long-range electrostatics. PET-MAD's energies favour large dipoles more than r²SCAN's do, so it probably exaggerates differences between layers. The slab's free faces can set its gap. The melt's height is fixed by an assumed volume for each oxide, which the added thickness mostly repeats.", "note": "This is one small glass. Its step scatters from glass to glass by 0.6 to 1.2 V, depending on the layer, so only the mean of many is a prediction. A state's shares are as the DFT code divides it among the atoms, and another division would give other shares.", "zero_of_the_shifts": "The blank only adds HfO₂ to HfO₂, which should shift nothing, yet its vacuum step lies 0.26 ± 0.05 V from that of the stack with no layer, for an unknown cause. So the zero of these shifts is unsure by about that much, and those from the blank were mostly more negative than the measured ones. This layer's mean shift is negative from the blank and positive from the stack with no layer, so the calculation doesn't show which way it moves a threshold.", "threshold_shift_of_all_cells_V": {"mean": -0.221, "standard_error": 0.071, "cells": 128, "mean_from_the_stack_with_no_layer": 0.044}, "r2SCAN": {"vacuum_step_hafnia_less_silica_eV": -0.456, "slab_gap_eV": 3.839, "highest_filled_state_shares": {"O": 0.95, "Si": 0.0, "Hf": 0.04, "Ti": 0.0, "Lu": 0.0}, "lowest_empty_state_shares": {"O": 0.22, "Si": 0.01, "Hf": 0.02, "Ti": 0.73, "Lu": 0.02}, "threshold_shift_V": -1.129, "largest_force_left_eV_per_angstrom": 0.11, "dopants": {"Lu": {"effective_coordination_number": 5.5, "oxygen_bond_angstrom": 2.214, "share_of_its_oxygens_on_Si": 0.29, "share_of_its_oxygens_on_Hf": 0.68}, "Ti": {"effective_coordination_number": 4.12, "oxygen_bond_angstrom": 1.832, "share_of_its_oxygens_on_Si": 0.25, "share_of_its_oxygens_on_Hf": 0.38}}, "Si_O_Si_bridges": 43, "oxygens_on_one_Si": 10, "O_O_bonds": 0}, "structure_from_the_learned_potentials": {"cell_angstrom": [10.5, 10.5, 29.0], "elements": "O O Si O O O O Si O O O Si O O O Si O Si Si O O O O O O O Si O Si Si O O O Si O O Si O Si O Si O O O O Si O O Si O Si O O O O Si O O Si O O Si Si O O Si Si O Si Si O O O Hf O Hf O Hf Hf Hf Hf Hf O O O O O Hf O O O O O O O Hf O Hf O Hf O Hf O O Hf O Hf O Hf O O O Hf O O O O Hf O O O O O Hf O Hf Hf O O O Hf O Hf O O O O Hf O Hf O O O O O Ti O O Lu Lu O Ti O O Lu O Lu Lu Lu O O O O O O", "tags": "011101100111100111110100110110010101000001100110000011000111101100001101111222121222221211121211222122211122121111222122121211211211111122222121111111111111111111111", "positions_angstrom": [[8.967, 6.445, 8.333], [8.84, 9.641, 18.031], [1.329, 3.065, 12.014], [5.039, 6.637, 9.984], [9.405, 0.626, 8.219], [8.908, 5.633, 13.159], [9.629, 0.69, 13.168], [9.169, 3.607, 6.464], [5.308, 5.463, 5.505], [5.292, 3.556, 13.084], [5.557, 9.196, 10.524], [7.088, 9.155, 11.002], [3.75, 7.945, 11.919], [7.286, 8.563, 8.097], [1.901, 3.538, 7.746], [0.367, 0.309, 12.242], [7.974, 10.319, 10.303], [2.025, 4.34, 9.136], [9.437, 10.274, 9.579], [2.947, 9.418, 9.863], [4.008, 9.13, 7.586], [3.605, 4.691, 9.215], [6.119, 5.39, 7.938], [0.86, 5.498, 9.006], [4.027, 0.27, 11.732], [6.631, 1.608, 14.036], [3.455, 10.267, 8.581], [7.856, 3.394, 12.318], [4.013, 9.282, 11.083], [6.698, 5.622, 6.386], [3.082, 10.198, 5.424], [0.032, 0.215, 10.648], [2.336, 0.606, 7.757], [2.596, 7.096, 16.076], [7.866, 4.524, 6.039], [1.461, 1.499, 12.237], [9.377, 0.523, 6.592], [7.292, 7.122, 6.03], [1.704, 3.716, 6.143], [3.676, 7.601, 5.29], [1.979, 0.696, 6.162], [1.049, 9.462, 12.864], [9.228, 4.887, 10.504], [3.804, 6.419, 7.47], [4.608, 0.813, 9.104], [3.942, 3.817, 12.239], [6.193, 1.675, 11.347], [8.884, 2.026, 6.14], [8.414, 7.812, 9.007], [9.402, 3.874, 8.049], [4.685, 5.792, 8.661], [0.396, 0.261, 6.014], [1.579, 3.538, 10.486], [2.534, 3.576, 13.1], [2.661, 4.949, 5.58], [9.754, 5.168, 8.954], [0.123, 4.007, 5.782], [10.454, 3.68, 12.531], [6.551, 2.546, 12.702], [3.725, 5.334, 11.817], [7.763, 7.724, 10.506], [7.172, 8.71, 6.463], [9.086, 4.447, 12.088], [3.958, 2.76, 11.005], [8.358, 9.813, 6.094], [4.127, 9.036, 5.969], [3.829, 6.07, 5.887], [2.122, 2.226, 5.586], [4.672, 6.622, 11.585], [4.722, 1.355, 10.711], [5.762, 9.239, 5.797], [9.732, 8.741, 9.128], [9.205, 8.492, 14.381], [7.398, 3.249, 18.398], [4.015, 1.822, 19.98], [3.874, 9.51, 22.175], [0.372, 5.629, 23.655], [2.121, 1.674, 23.279], [3.937, 8.489, 18.242], [7.369, 4.266, 22.185], [5.665, 6.022, 19.602], [2.122, 6.926, 23.283], [9.112, 5.677, 21.704], [7.374, 8.074, 23.71], [9.11, 0.426, 21.692], [0.372, 8.072, 23.706], [0.18, 4.575, 16.1], [0.372, 4.263, 22.181], [7.374, 9.873, 20.125], [1.122, 2.157, 16.367], [0.631, 1.752, 19.312], [5.625, 8.396, 21.894], [7.378, 1.837, 19.862], [2.121, 5.676, 21.7], [2.154, 9.681, 18.07], [8.899, 5.458, 16.231], [7.369, 2.821, 23.708], [7.371, 9.512, 22.176], [9.118, 3.15, 21.892], [9.071, 6.043, 19.628], [9.121, 8.396, 21.891], [0.371, 9.511, 22.177], [7.366, 0.379, 23.65], [0.418, 4.463, 19.929], [7.251, 8.47, 17.299], [0.31, 9.818, 19.994], [9.117, 1.676, 23.278], [5.62, 3.15, 21.894], [2.259, 0.582, 19.613], [5.623, 5.678, 21.702], [6.901, 9.816, 15.864], [1.314, 7.266, 15.084], [0.235, 3.243, 18.021], [2.065, 6.963, 17.662], [3.873, 0.376, 23.648], [2.123, 3.147, 21.889], [0.372, 2.82, 23.701], [9.046, 0.537, 19.517], [5.619, 0.427, 21.69], [3.872, 8.071, 23.706], [7.37, 4.566, 20.042], [2.122, 8.397, 21.891], [3.826, 7.02, 19.639], [5.623, 6.925, 23.288], [5.626, 9.626, 18.102], [4.001, 3.14, 18.422], [5.62, 1.672, 23.278], [9.078, 7.087, 17.454], [5.59, 4.529, 18.206], [0.364, 0.379, 23.648], [5.731, 0.554, 19.62], [0.35, 7.008, 19.636], [2.066, 5.736, 19.492], [5.551, 7.079, 17.67], [3.371, 0.67, 15.277], [3.047, 1.402, 17.831], [7.368, 5.63, 23.666], [9.12, 6.927, 23.287], [3.868, 2.819, 23.708], [3.872, 4.263, 22.182], [2.119, 0.424, 21.696], [5.798, 1.915, 17.898], [3.872, 5.629, 23.657], [3.789, 4.524, 20.028], [7.191, 9.193, 12.61], [0.464, 8.777, 14.471], [7.377, 7.112, 19.518], [4.285, 3.295, 16.182], [5.525, 5.347, 16.194], [5.295, 1.28, 15.852], [7.242, 6.736, 15.574], [2.067, 0.559, 16.438], [3.909, 9.731, 20.016], [3.385, 5.749, 15.626], [2.231, 3.878, 15.536], [0.654, 9.807, 15.947], [7.605, 7.189, 13.505], [0.253, 8.556, 18.136], [8.008, 10.399, 14.136], [9.013, 2.063, 17.957], [3.583, 8.357, 16.202], [7.384, 4.141, 16.331], [9.082, 4.623, 18.144], [2.213, 4.168, 17.973], [5.903, 6.535, 12.565]]}, "structure_after_r2SCAN": {"cell_angstrom": [10.5, 10.5, 29.0], "elements": "O O Si O O O O Si O O O Si O O O Si O Si Si O O O O O O O Si O Si Si O O O Si O O Si O Si O Si O O O O Si O O Si O Si O O O O Si O O Si O O Si Si O O Si Si O Si Si O O O Hf O Hf O Hf Hf Hf Hf Hf O O O O O Hf O O O O O O O Hf O Hf O Hf O Hf O O Hf O Hf O Hf O O O Hf O O O O Hf O O O O O Hf O Hf Hf O O O Hf O Hf O O O O Hf O Hf O O O O O Ti O O Lu Lu O Ti O O Lu O Lu Lu Lu O O O O O O", "tags": "011101100111100111110100110110010101000001100110000011000111101100001101111222121222221211121211222122211122121111222122121211211211111122222121111111111111111111111", "positions_angstrom": [[8.967, 6.445, 8.333], [9.115, 9.29, 17.427], [1.468, 2.963, 11.884], [5.066, 6.669, 9.946], [9.405, 0.626, 8.219], [9.048, 5.414, 13.265], [9.966, 0.547, 12.957], [9.169, 3.607, 6.464], [5.308, 5.463, 5.505], [5.457, 3.504, 12.986], [5.633, 9.227, 10.472], [7.15, 9.207, 10.982], [3.912, 7.956, 11.944], [7.286, 8.563, 8.097], [1.901, 3.538, 7.746], [0.669, 0.198, 11.992], [8.102, 10.326, 10.313], [2.037, 4.361, 9.105], [9.524, 10.247, 9.535], [3.007, 9.411, 9.883], [4.008, 9.13, 7.586], [3.608, 4.712, 9.209], [6.119, 5.39, 7.938], [0.86, 5.498, 9.006], [4.144, 0.288, 11.72], [6.802, 1.404, 13.866], [3.455, 10.267, 8.581], [8.002, 3.259, 12.241], [4.101, 9.298, 11.087], [6.698, 5.622, 6.386], [3.082, 10.198, 5.424], [0.242, 0.212, 10.429], [2.336, 0.606, 7.757], [2.883, 6.77, 15.465], [7.866, 4.524, 6.039], [1.724, 1.413, 12.032], [9.377, 0.523, 6.592], [7.292, 7.122, 6.03], [1.704, 3.716, 6.143], [3.676, 7.601, 5.29], [1.979, 0.696, 6.162], [1.399, 9.318, 12.431], [9.283, 4.893, 10.532], [3.804, 6.419, 7.47], [4.608, 0.813, 9.104], [4.109, 3.805, 12.129], [6.301, 1.637, 11.229], [8.884, 2.026, 6.14], [8.414, 7.812, 9.007], [9.402, 3.874, 8.049], [4.685, 5.792, 8.661], [0.396, 0.261, 6.014], [1.629, 3.478, 10.382], [2.682, 3.491, 12.913], [2.661, 4.949, 5.58], [9.754, 5.168, 8.954], [0.123, 4.007, 5.782], [10.586, 3.524, 12.442], [6.684, 2.426, 12.614], [3.826, 5.33, 11.791], [7.807, 7.741, 10.519], [7.172, 8.71, 6.463], [9.219, 4.314, 12.074], [4.109, 2.794, 10.873], [8.358, 9.813, 6.094], [4.127, 9.036, 5.969], [3.829, 6.07, 5.887], [2.122, 2.226, 5.586], [4.771, 6.618, 11.558], [4.807, 1.349, 10.661], [5.762, 9.239, 5.797], [9.755, 8.71, 9.079], [9.509, 8.325, 13.83], [7.671, 2.907, 17.814], [4.244, 1.487, 19.39], [4.139, 9.172, 21.557], [0.637, 5.291, 23.037], [2.386, 1.336, 22.66], [4.167, 8.141, 17.656], [7.634, 3.928, 21.567], [5.883, 5.665, 18.999], [2.387, 6.588, 22.665], [9.377, 5.338, 21.085], [7.639, 7.736, 23.091], [9.375, 0.087, 21.074], [0.637, 7.734, 23.087], [0.457, 4.214, 15.609], [0.636, 3.925, 21.562], [7.617, 9.503, 19.48], [1.373, 1.798, 15.862], [0.942, 1.406, 18.694], [5.89, 8.058, 21.276], [7.668, 1.493, 19.273], [2.386, 5.337, 21.081], [2.398, 9.337, 17.491], [9.179, 5.11, 15.562], [7.634, 2.483, 23.089], [7.636, 9.174, 21.557], [9.383, 2.812, 21.273], [9.354, 5.682, 18.995], [9.386, 8.058, 21.273], [0.636, 9.173, 21.558], [7.631, 0.041, 23.031], [0.649, 4.121, 19.319], [7.512, 7.999, 16.853], [0.562, 9.474, 19.392], [9.382, 1.337, 22.659], [5.885, 2.811, 21.275], [2.544, 0.241, 19.014], [5.888, 5.34, 21.083], [7.144, 9.29, 15.359], [1.601, 6.912, 14.463], [0.46, 2.922, 17.466], [2.35, 6.619, 17.045], [4.138, 0.038, 23.03], [2.388, 2.808, 21.27], [0.637, 2.481, 23.082], [9.317, 0.174, 18.901], [5.884, 0.088, 21.071], [4.137, 7.732, 23.087], [7.629, 4.24, 19.438], [2.387, 8.058, 21.273], [4.036, 6.69, 19.089], [5.888, 6.587, 22.67], [5.803, 9.353, 17.449], [4.289, 2.8, 17.844], [5.885, 1.334, 22.66], [9.428, 6.715, 16.866], [5.876, 4.179, 17.602], [0.629, 0.04, 23.03], [5.995, 0.211, 19.018], [0.636, 6.649, 19.047], [2.335, 5.411, 18.901], [5.7, 6.731, 17.136], [3.488, 0.289, 14.627], [3.484, 0.951, 17.166], [7.634, 5.291, 23.047], [9.386, 6.588, 22.669], [4.134, 2.48, 23.089], [4.137, 3.924, 21.564], [2.384, 0.085, 21.077], [6.082, 1.587, 17.368], [4.137, 5.29, 23.039], [4.106, 4.204, 19.422], [7.258, 9.24, 12.571], [0.772, 8.469, 13.944], [7.634, 6.761, 18.816], [4.532, 2.914, 15.685], [5.787, 4.94, 15.582], [5.364, 0.702, 15.52], [7.455, 6.48, 15.257], [2.283, 0.208, 15.875], [4.177, 9.384, 19.416], [3.681, 5.42, 15.049], [2.502, 3.549, 15.146], [0.872, 9.434, 15.451], [7.753, 7.189, 13.303], [0.514, 8.206, 17.543], [8.375, 10.34, 14.037], [9.283, 1.696, 17.353], [3.83, 8.059, 15.589], [7.675, 3.794, 15.688], [9.308, 4.259, 17.54], [2.488, 3.806, 17.435], [6.041, 6.418, 12.465]]}, "run_times": ["melt and quench of 2 cells with the learned potential PET-MAD, 64 runs (165 atoms): 2,186 to 5,502 s each on 4 vCPUs (AMD EPYC, Intel Xeon).", "r²SCAN relaxation, 128 runs (165 atoms): 105 to 862 s each on 16 vCPUs (AMD EPYC, Intel Xeon).", "HSE06 single point, 4 runs (165 atoms): 472 to 562 s each on 16 vCPUs (AMD EPYC)."]}